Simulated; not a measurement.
{"series": "H beside Al on the Ga site of amorphous InGaZnO₄ in a stack of amorphous SiO₂ on amorphous InGaZnO₄, by its depth at interface 1, amorphous InGaZnO₄ under amorphous SiO₂", "what_changes": "its depth, and with it the local bonds and strain, which differ from site to site", "about": "These values are gathered from the members' own records, and the series may have further members that aren't given here. A pair of members is compared in the methods that have both. The methods disagree on it if two put it in opposite orders, each by more than any stated margin, and it's otherwise too close to tell if one is within that margin. Signs are counted likewise. A percentage is null where the mean size is within the margin. Agreement between methods doesn't show that they're right.", "quantities": [{"quantity": "the binding energy against the free atoms or radicals, in eV, with the Fermi level at mid-gap in amorphous InGaZnO₄", "methods_and_checks": ["Plane-wave PAW DFT, with waves that fade out about a cutoff of 510 eV and end at 561, the one k-point (¼, ¼, ¼) and 0.01 eV of Gaussian smearing. The meta-GGA r²SCAN and the screened hybrid HSE06 each relaxed all the atoms, at a fixed lattice. The learned potential PET-MAD proposed the forms. Each defect is in its lowest held charge, and a group such as OH is whole unless a note says otherwise. A layer's band edges are calculated apart, in the same functional on a k-mesh, and lined up by the potential at its inner atoms. They are the bulk material's, and lack a thin layer's confinement, though a monolayer's are those of the lone sheet. A crystal's have r²SCAN's shift from spin–orbit coupling, which nothing else has, and a glass's lie in the tails of its bands. Against 10 measured activation energies of H₂'s reaction with dangling bonds and of the H's loss, with zero-point terms, HSE06 was 0.35 eV off on average (16% of their size). That missed our marks, but beat predicting no change between like cases. The others' mean misses were: HISS 0.36 eV (17%), r²SCAN 0.39 eV (18%). At the Si and Ge of a channel, its barriers counted from H₂ in the gas were on average 0.33 eV too low (21%), and its energies to free an H atom 0.48 eV too high (18%). Some of the measured barriers count from H₂ dissolved in the oxide, which could move that first error by 0.1 eV (6%) either way. Those are all in Si, SiGe, SiC or SiO₂, and no other material's, passivant's or step's energy was checked. r²SCAN's anharmonic X–H stretches were on average 2.6% from 12 measured ones, some of them on free surfaces. That failed our check, as it did no better between like cases than predicting no change. Against 10 measured levels of dangling bonds at Si and SiC under SiO₂, HSE06 was 0.58 eV off on average (28% of the gap). That failed our check, as it did no better between like cases than predicting no change. On Si its +1/0 levels were on average 0.31 eV too low (28%), and its 0/−1 levels 0.13 eV too high (12%). On SiC those of a C adatom over a second-layer C, which may not be the measured centre, were 2.01 eV too high (62%). Against 46 measured levels of main-group defects in bulk crystals, placed in the middle of such stacks' channels, HSE06 gave a value for 43, and was 0.13 eV off on average (7% of the gap). That missed our marks, but beat predicting no change between like cases. Against 24 measured levels of transition metals placed likewise, HSE06 was 0.18 eV off on average (13% of the gap). That passed our check. Against 9 measured levels in insulators, which are less surely assigned, HSE06 gave a value for 7, and was 0.54 eV off on average (8% of the insulator's calculated gap), mostly too low. That missed our marks, but beat predicting no change between like cases. Against 36 measured valence offsets at insulators, HSE06 was 0.73 eV off on average (36% of their size), mostly too low. That missed our marks, but beat predicting no change between like cases. HSE06's isotropic hyperfine couplings were a median of 22% from 9 measured ones. That missed our marks, but beat predicting no change between like cases. For amorphous SiO₂ on amorphous InGaZnO₄, the HSE06 barrier for holes from amorphous InGaZnO₄ into amorphous SiO₂, as a mean over its interfaces, is 0.81 eV (51%) under one laboratory's measurement."], "members": [{"member": "at a depth of 0.3 Å (Ga1, which was bonded to five O)", "note": "At mid-gap HSE06 has the charge 0 when bare, and +1 with the passivant.", "HSE06": 4.37, "HISS": 4.53, "r²SCAN": 3.96}, {"member": "at a depth of 2.6 Å (Ga14, which was bonded to four O)", "note": "At mid-gap HSE06 has the charge 0 when bare, and +1 with the passivant.", "HSE06": 4.36, "HISS": 4.39, "r²SCAN": 4.03}, {"member": "at a depth of 6.4 Å (Ga7, which was bonded to five O)", "note": "At mid-gap HSE06 has the charge 0 when bare, and +1 with the passivant.", "HSE06": 4.22, "HISS": 4.33, "r²SCAN": 3.89}], "agreement": {"margin": 0.05, "all methods": {"on_each_member's_sign": {"agree": 3, "disagree": 0}, "on_each_pair's_order": {"agree": 2, "disagree": 1}}, "HISS against HSE06": {"on_each_member's_sign": {"agree": 3, "disagree": 0}, "on_each_pair's_order": {"agree": 2, "disagree": 0, "too_close_to_tell": 1}, "mean_difference": 0.1, "mean_absolute_difference_as_percent_of_the_mean_size": 2.3, "mean_absolute_difference_in_changes_between_members_as_percent_of_their_mean_size": 86.7}, "r²SCAN against HSE06": {"on_each_member's_sign": {"agree": 3, "disagree": 0}, "on_each_pair's_order": {"agree": 2, "disagree": 0, "too_close_to_tell": 1}, "mean_difference": -0.357, "mean_absolute_difference_as_percent_of_the_mean_size": 8.3, "mean_absolute_difference_in_changes_between_members_as_percent_of_their_mean_size": 53.3}}}, {"quantity": "the energy that passivation takes up, in eV, with atoms exchanged with their elements and the Fermi level at mid-gap in amorphous InGaZnO₄", "methods_and_checks": ["Plane-wave PAW DFT, with waves that fade out about a cutoff of 510 eV and end at 561, the one k-point (¼, ¼, ¼) and 0.01 eV of Gaussian smearing. The meta-GGA r²SCAN and the screened hybrid HSE06 each relaxed all the atoms, at a fixed lattice. The learned potential PET-MAD proposed the forms. Each defect is in its lowest held charge, and a group such as OH is whole unless a note says otherwise. A layer's band edges are calculated apart, in the same functional on a k-mesh, and lined up by the potential at its inner atoms. They are the bulk material's, and lack a thin layer's confinement, though a monolayer's are those of the lone sheet. A crystal's have r²SCAN's shift from spin–orbit coupling, which nothing else has, and a glass's lie in the tails of its bands. Against 10 measured activation energies of H₂'s reaction with dangling bonds and of the H's loss, with zero-point terms, HSE06 was 0.35 eV off on average (16% of their size). That missed our marks, but beat predicting no change between like cases. The others' mean misses were: HISS 0.36 eV (17%), r²SCAN 0.39 eV (18%). At the Si and Ge of a channel, its barriers counted from H₂ in the gas were on average 0.33 eV too low (21%), and its energies to free an H atom 0.48 eV too high (18%). Some of the measured barriers count from H₂ dissolved in the oxide, which could move that first error by 0.1 eV (6%) either way. Those are all in Si, SiGe, SiC or SiO₂, and no other material's, passivant's or step's energy was checked. r²SCAN's anharmonic X–H stretches were on average 2.6% from 12 measured ones, some of them on free surfaces. That failed our check, as it did no better between like cases than predicting no change. Against 10 measured levels of dangling bonds at Si and SiC under SiO₂, HSE06 was 0.58 eV off on average (28% of the gap). That failed our check, as it did no better between like cases than predicting no change. On Si its +1/0 levels were on average 0.31 eV too low (28%), and its 0/−1 levels 0.13 eV too high (12%). On SiC those of a C adatom over a second-layer C, which may not be the measured centre, were 2.01 eV too high (62%). Against 46 measured levels of main-group defects in bulk crystals, placed in the middle of such stacks' channels, HSE06 gave a value for 43, and was 0.13 eV off on average (7% of the gap). That missed our marks, but beat predicting no change between like cases. Against 24 measured levels of transition metals placed likewise, HSE06 was 0.18 eV off on average (13% of the gap). That passed our check. Against 9 measured levels in insulators, which are less surely assigned, HSE06 gave a value for 7, and was 0.54 eV off on average (8% of the insulator's calculated gap), mostly too low. That missed our marks, but beat predicting no change between like cases. Against 36 measured valence offsets at insulators, HSE06 was 0.73 eV off on average (36% of their size), mostly too low. That missed our marks, but beat predicting no change between like cases. HSE06's isotropic hyperfine couplings were a median of 22% from 9 measured ones. That missed our marks, but beat predicting no change between like cases. For amorphous SiO₂ on amorphous InGaZnO₄, the HSE06 barrier for holes from amorphous InGaZnO₄ into amorphous SiO₂, as a mean over its interfaces, is 0.81 eV (51%) under one laboratory's measurement."], "members": [{"member": "at a depth of 0.3 Å (Ga1, which was bonded to five O)", "note": "At mid-gap HSE06 has the charge 0 when bare, and +1 with the passivant.", "HSE06": -2.1, "HISS": -2.26, "r²SCAN": -1.62}, {"member": "at a depth of 2.6 Å (Ga14, which was bonded to four O)", "note": "At mid-gap HSE06 has the charge 0 when bare, and +1 with the passivant.", "HSE06": -2.09, "HISS": -2.13, "r²SCAN": -1.7}, {"member": "at a depth of 6.4 Å (Ga7, which was bonded to five O)", "note": "At mid-gap HSE06 has the charge 0 when bare, and +1 with the passivant.", "HSE06": -1.96, "HISS": -2.07, "r²SCAN": -1.56}], "agreement": {"margin": 0.05, "all methods": {"on_each_member's_sign": {"agree": 3, "disagree": 0}, "on_each_pair's_order": {"agree": 2, "disagree": 1}}, "HISS against HSE06": {"on_each_member's_sign": {"agree": 3, "disagree": 0}, "on_each_pair's_order": {"agree": 2, "disagree": 0, "too_close_to_tell": 1}, "mean_difference": -0.103, "mean_absolute_difference_as_percent_of_the_mean_size": 5.0, "mean_absolute_difference_in_changes_between_members_as_percent_of_their_mean_size": 85.7}, "r²SCAN against HSE06": {"on_each_member's_sign": {"agree": 3, "disagree": 0}, "on_each_pair's_order": {"agree": 2, "disagree": 0, "too_close_to_tell": 1}, "mean_difference": 0.423, "mean_absolute_difference_as_percent_of_the_mean_size": 20.7, "mean_absolute_difference_in_changes_between_members_as_percent_of_their_mean_size": 64.3}}}]}